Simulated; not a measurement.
{"formula": "LaSc2Au4Al", "space_group": "R-3m", "property": "Bader charges", "method": {"name": "r²SCAN, with Bader's analysis of the density", "program": "our DFT code", "known_error": "In our tests on over 100 crystals, our DFT code's and VASP's mean charges of an element differed by 0.01 e in the median, and by about 0.3 e at most, in perchlorates, where our DFT code's match a calculation with all the electrons."}, "notes": ["Sites are numbered by element in the order of the structure's list, and are given only where an element's atoms differ by 0.05 e or more.", "A Bader charge is not an oxidation state: in a salt it's usually smaller, and in an alloy it also counts how the atoms share the space.", "Our own script averages the atoms' charges, and gives any maximum of the density on a bond between two like atoms of a non-metal or metalloid to those atoms.", "Electrons between the atoms, as in an electride, count as an atom's unless the density has a maximum there.", "The values leave out spin–orbit coupling."], "values": {"mean_charges_e": {"La": 1.65, "Sc": 1.63, "Au": -1.55, "Al": 1.29}, "charges_of_unlike_sites_e": {"Au1": -1.44, "Au2": -1.67}, "mean_basin_volumes_Å3": {"La": 23.2, "Sc": 11.1, "Au": 28.4, "Al": 10.4}}, "structure": {"cell": {"a": 4.639, "c": 27.278}, "sites": [["La", "3a", 0, 0, 0], ["Sc", "6c", 0, 0, 0.2337], ["Au", "6c", 0, 0, 0.1258], ["Au", "6c", 0, 0, 0.4014], ["Al", "3b", 0, 0, 0.5]], "relaxed_in": "r²SCAN", "starting_structure": "a calculated one from the Alexandria database"}, "ground_state": {"method": "r²SCAN", "program": "our DFT code", "energy_above_hull_meV_per_atom": 83, "magnetic_order": "none"}, "run_times": {"this_property": ["Our DFT code, r²SCAN single point with Bader charges (8 atoms, 578 k-points): 17 s on 4 vCPUs (AMD EPYC)."]}}